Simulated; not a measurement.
{"formula": "C", "crystal": "diamond", "space_group": "Fd-3m", "property": "how much a point defect lowers the lattice thermal conductivity", "of": {"defect": "Hf on C's site", "site": "8a (0.125, 0.125, 0.125)", "charge": 0, "unpaired_electrons": 0, "guest's_distance_from_that_site_in_r²SCAN_Å": 0.44, "masses_amu": {"Hf": 178.5, "C": 12.0}, "1e20_per_cm3_as_percent_of_the_atoms": 0.056}, "series": ["Defects on C's site in diamond, at a charge of 0, as scatterers of heat", "Hf on C's site in diamond, at each charge, as a scatterer of heat", "Hf on C's site in different crystals, at a charge of 0, as a scatterer of heat"], "method": {"programs": "VASP 6.6.1 for the forces, phono3py 4.13 for three-phonon scattering and the Boltzmann equation, FourPhonon 1.3 for four-phonon scattering, and our own scripts for the sum over the three lowest branches, isotope scattering (by Tamura's formula), relaxations, force constants and T-matrix", "steps": ["The defect's spin and starting structure were taken from a separate search of ours in VASP, among several structures. By that search's energies in r²SCAN, set against HSE06's band edges, this is its stable charge for Fermi levels from 0.73 to 4.93 eV above the valence-band top, in a gap of 5.3 eV.", "It was relaxed in r²SCAN in supercells of 64 and 216 sites, and from r²SCAN's structure in HSE06 and in PBEsol in 64, each at that method's own lattice constants. Since one k-point can distort a defect in the small supercell, r²SCAN relaxed it there with 4 symmetric ones, and the force that one alone then leaves was taken out of the other two methods' relaxations. Its distances and stretching constants are given for the large supercell in r²SCAN, and for the small one in the other two.", "In each of those, force constants were calculated for the guest and its first neighbours, and for any far-moved or spin-bearing atoms and their neighbours, by moves of ±0.02 Å, with symmetry used for equivalent atoms. In r²SCAN's small supercell that was done for the nearest 20 atoms, out to about the second neighbours, and every method takes the outer ones' part from there. HSE06 and PBEsol take the change from the small supercell to the large one from r²SCAN. Further out, to about 7 Å, the change in the force constants comes from the defect's strain and the pure crystal's third-order constants.", "Each phonon's rate of scattering is the T-matrix's, which holds to all orders for one defect in an endless crystal (after Mingo and others, 2010). It's averaged over the defect's orientations, multiplied by the concentration, and added to the phonon's other rates. A rate that is given for a frequency is a weighted mean over the phonons within about 12% of it, each scaled to it as the fourth power (or within about 20% and as the square, for the pure crystal's). So near a sharp resonance it can be far from the rate at that very frequency. Mass and bonds interfere, so their separate parts don't add up to the whole. A resonance here is a frequency at which one scattering channel's phase shift rises through an odd multiple of π/2, where that channel scatters as strongly as it can. It may be sharp or very broad, and is counted only if the shift goes on by at least 0.1π before it falls back. The shifts are found with the crystal's spectrum smoothed over about 0.2% of its highest frequency, so a resonance that needs a sharper feature of that spectrum, such as a flat band's edge, isn't counted. In 200 tests on coarser grids of frequencies and wavevectors, 96% gave the same result within 3%. In the others the lowest resonance moved by up to 60%, or was found on only one grid.", "The pure crystal was relaxed in each method, at 0 K and with no thermal expansion. HSE06's was relaxed in r²SCAN with the hybrid's change in the forces and stress added, as found in a supercell of 64 atoms.", "Its harmonic force constants come from moving each atom by ±0.02 Å, in r²SCAN in a supercell of 216 atoms. HSE06's and PBEsol's are those, plus the method's own difference from r²SCAN in 64 atoms. Each supercell has one k-point, away from Γ, and a cutoff of 420 eV.", "Its third- and fourth-order constants were fitted to the forces in small, randomly shaken supercells, in r²SCAN and in PBEsol. HSE06 has no fit of its own. It takes r²SCAN's, with the third order multiplied by 1.06, the ratio of the two methods' cubic forces in one shaken supercell.", "The conductivity is the lattice's alone, with three-phonon, four-phonon and natural isotope scattering, and is a mean over directions unless one is named. Relaxation times were summed over a mesh of 29,791 wavevectors, except in the three lowest branches, which our own script summed over 6,000 distinct ones that crowd towards Γ. There the three- and four-phonon rates are interpolated, with the three-phonon ones near Γ calculated on meshes two and four times as fine. For longer waves than were calculated, both are taken to fall as the square of the frequency. What the full solution of the Boltzmann equation adds to the relaxation times' result was taken from a mesh of 9,261 wavevectors, and the tunnelling between branches was added."], "known_error": "This method missed our pass mark against measurements at 300 K. For 11 impurities that give few free carriers, r²SCAN's added thermal resistivity is typically off by a factor of 1.6, either way, where the mark was 1.5. The worst three are off by 2.5 to 3, and the conductivity itself typically by 22%. Of 21 pairs of their samples that differ clearly, 15 are in the right order. A twelfth impurity gave no result. The change in the force constants is cut off beyond the nearest atoms, in every method alike. Against r²SCAN's own forces for a frozen sound wave, on ten dopants, that put the bonds' part of the scattering off by about 10% in the middle of the acoustic band, and by a typical factor of 1.5 (2.7 at worst) at the lowest frequencies tested, either way. Against published calculations of 12 defects, r²SCAN's added resistivity is within 40% for nine. For three shallow dopants it's about two to four times smaller than theirs, which we haven't explained."}, "results": {"r²SCAN": {"mean_conductivity_at_300_K_W_per_m_K": {"pure": 2250, "1e17 per cm³": 2220, "1e18 per cm³": 2010, "1e19 per cm³": 1240, "1e20 per cm³": 345, "1e21 per cm³": 73.5}, "defects_per_cm3_that_lower_it_by": {"a tenth": 9.3e+17, "half": 1.3e+19}, "with_1e20_defects_per_cm3": {"fall_at_300_K_percent": 85, "added_thermal_resistivity_at_300_K_m_K_per_kW": 2.5, "conductivity_at_300_K_with_part_of_the_scattering_W_per_m_K": {"the change of mass alone": 490, "the change of the bonds alone": 638}, "other_conductivities_W_per_m_K": {"at 200 K": {"pure": 4770, "with_defects": 393}, "at 400 K": {"pure": 1540, "with_defects": 345}, "at 600 K": {"pure": 964, "with_defects": 329}, "with boundaries that limit free paths to 20 nm, at 300 K": {"pure": 77.9, "with_defects": 58.5}, "with boundaries that limit free paths to 100 nm, at 300 K": {"pure": 314, "with_defects": 144}, "with boundaries that limit free paths to 1000 nm, at 300 K": {"pure": 1220, "with_defects": 239}}, "below_which_half_of_the_heat_is_carried_by_relaxation_times_at_300_K": {"frequency_THz": {"pure": 14}, "free_path_nm": {"pure": 500}}, "mean_scattering_rates_of_phonons_at_300_K_per_ns": {"4 THz": {"by_the_defects": 48, "by_their_mass_alone": 24, "by_their_bonds_alone": 0.48, "in_the_pure_crystal": 4.3}, "6 THz": {"by_the_defects": 820, "by_their_mass_alone": 1300, "by_their_bonds_alone": 2.6, "in_the_pure_crystal": 8.7}, "8 THz": {"by_the_defects": 87, "by_their_mass_alone": 260, "by_their_bonds_alone": 9.9, "in_the_pure_crystal": 13}, "12 THz": {"by_the_defects": 78, "by_their_mass_alone": 76, "by_their_bonds_alone": 120, "in_the_pure_crystal": 19}, "16 THz": {"by_the_defects": 160, "by_their_mass_alone": 54, "by_their_bonds_alone": 200, "in_the_pure_crystal": 21}, "24 THz": {"by_the_defects": 150, "by_their_mass_alone": 76, "by_their_bonds_alone": 140, "in_the_pure_crystal": 40}}}, "lowest_resonance": {"frequency_THz": 3.4}, "the_guest's_neighbours": [{"to": "3 C", "distance_Å": 1.88, "stretching_constant_eV_per_Å2": 37.4}, {"to": "1 C", "distance_Å": 2.08, "stretching_constant_eV_per_Å2": 18.4}], "C's_neighbours_in_the_pure_crystal": [{"to": "4 C", "distance_Å": 1.54, "stretching_constant_eV_per_Å2": 13.8}], "principal_stiffnesses_against_moving_that_atom_alone_eV_per_Å2": {"Hf": [21.9, 69.8, 69.8], "C in the pure crystal": [46.2, 46.2, 46.2]}}, "HSE06": {"mean_conductivity_at_300_K_W_per_m_K": {"pure": 2510, "1e17 per cm³": 2460, "1e18 per cm³": 2220, "1e19 per cm³": 1360, "1e20 per cm³": 378, "1e21 per cm³": 80.2}, "defects_per_cm3_that_lower_it_by": {"a tenth": 7.9e+17, "half": 1.2e+19}, "with_1e20_defects_per_cm3": {"fall_at_300_K_percent": 85, "added_thermal_resistivity_at_300_K_m_K_per_kW": 2.2, "conductivity_at_300_K_with_part_of_the_scattering_W_per_m_K": {"the change of mass alone": 515, "the change of the bonds alone": 758}, "other_conductivities_W_per_m_K": {"at 200 K": {"pure": 5440, "with_defects": 433}, "at 400 K": {"pure": 1700, "with_defects": 377}, "at 600 K": {"pure": 1060, "with_defects": 361}, "with boundaries that limit free paths to 20 nm, at 300 K": {"pure": 79.3, "with_defects": 60.2}, "with boundaries that limit free paths to 100 nm, at 300 K": {"pure": 323, "with_defects": 150}, "with boundaries that limit free paths to 1000 nm, at 300 K": {"pure": 1300, "with_defects": 254}}, "below_which_half_of_the_heat_is_carried_by_relaxation_times_at_300_K": {"frequency_THz": {"pure": 14}, "free_path_nm": {"pure": 580}}, "mean_scattering_rates_of_phonons_at_300_K_per_ns": {"4 THz": {"by_the_defects": 550, "by_their_mass_alone": 21, "by_their_bonds_alone": 0.42, "in_the_pure_crystal": 3.3}, "6 THz": {"by_the_defects": 920, "by_their_mass_alone": 1200, "by_their_bonds_alone": 2.2, "in_the_pure_crystal": 6.9}, "8 THz": {"by_the_defects": 93, "by_their_mass_alone": 290, "by_their_bonds_alone": 7.7, "in_the_pure_crystal": 11}, "12 THz": {"by_the_defects": 74, "by_their_mass_alone": 79, "by_their_bonds_alone": 120, "in_the_pure_crystal": 17}, "16 THz": {"by_the_defects": 150, "by_their_mass_alone": 56, "by_their_bonds_alone": 200, "in_the_pure_crystal": 19}, "24 THz": {"by_the_defects": 150, "by_their_mass_alone": 75, "by_their_bonds_alone": 140, "in_the_pure_crystal": 38}}}, "lowest_resonance": {"frequency_THz": 3.8}, "the_guest's_neighbours": [{"to": "3 C", "distance_Å": 1.86, "stretching_constant_eV_per_Å2": 39.9}, {"to": "1 C", "distance_Å": 2.09, "stretching_constant_eV_per_Å2": 18.1}], "C's_neighbours_in_the_pure_crystal": [{"to": "4 C", "distance_Å": 1.53, "stretching_constant_eV_per_Å2": 15.6}], "principal_stiffnesses_against_moving_that_atom_alone_eV_per_Å2": {"Hf": [24.8, 72.1, 72.1], "C in the pure crystal": [48.9, 48.9, 48.9]}}, "PBEsol": {"mean_conductivity_at_300_K_W_per_m_K": {"pure": 2220, "1e17 per cm³": 2180, "1e18 per cm³": 1980, "1e19 per cm³": 1250, "1e20 per cm³": 356, "1e21 per cm³": 75.2}, "defects_per_cm3_that_lower_it_by": {"a tenth": 8.8e+17, "half": 1.3e+19}, "with_1e20_defects_per_cm3": {"fall_at_300_K_percent": 84, "added_thermal_resistivity_at_300_K_m_K_per_kW": 2.4, "conductivity_at_300_K_with_part_of_the_scattering_W_per_m_K": {"the change of mass alone": 489, "the change of the bonds alone": 681}, "other_conductivities_W_per_m_K": {"at 200 K": {"pure": 4770, "with_defects": 410}, "at 400 K": {"pure": 1510, "with_defects": 353}, "at 600 K": {"pure": 934, "with_defects": 332}, "with boundaries that limit free paths to 20 nm, at 300 K": {"pure": 79.5, "with_defects": 60.1}, "with boundaries that limit free paths to 100 nm, at 300 K": {"pure": 319, "with_defects": 148}, "with boundaries that limit free paths to 1000 nm, at 300 K": {"pure": 1210, "with_defects": 246}}, "below_which_half_of_the_heat_is_carried_by_relaxation_times_at_300_K": {"frequency_THz": {"pure": 14}, "free_path_nm": {"pure": 490}}, "mean_scattering_rates_of_phonons_at_300_K_per_ns": {"4 THz": {"by_the_defects": 520, "by_their_mass_alone": 27, "by_their_bonds_alone": 0.47, "in_the_pure_crystal": 4.1}, "6 THz": {"by_the_defects": 670, "by_their_mass_alone": 1400, "by_their_bonds_alone": 2.5, "in_the_pure_crystal": 8.2}, "8 THz": {"by_the_defects": 82, "by_their_mass_alone": 230, "by_their_bonds_alone": 8.7, "in_the_pure_crystal": 13}, "12 THz": {"by_the_defects": 76, "by_their_mass_alone": 73, "by_their_bonds_alone": 130, "in_the_pure_crystal": 19}, "16 THz": {"by_the_defects": 160, "by_their_mass_alone": 55, "by_their_bonds_alone": 190, "in_the_pure_crystal": 22}, "24 THz": {"by_the_defects": 150, "by_their_mass_alone": 80, "by_their_bonds_alone": 130, "in_the_pure_crystal": 42}}}, "lowest_resonance": {"frequency_THz": 3.8}, "the_guest's_neighbours": [{"to": "3 C", "distance_Å": 1.87, "stretching_constant_eV_per_Å2": 37.8}, {"to": "1 C", "distance_Å": 2.1, "stretching_constant_eV_per_Å2": 16.8}], "C's_neighbours_in_the_pure_crystal": [{"to": "4 C", "distance_Å": 1.54, "stretching_constant_eV_per_Å2": 14.2}], "principal_stiffnesses_against_moving_that_atom_alone_eV_per_Å2": {"Hf": [24.1, 68.3, 68.3], "C in the pure crystal": [45.1, 45.1, 45.1]}}}, "agreement": "At 300 K, 1e20 of these defects per cm³ lower the mean conductivity by 85% in r²SCAN, 85% in HSE06 and 84% in PBEsol. So the methods agree closely on the added resistivity, whose largest value is 1.09 times the smallest. Beside that of the C that it replaces, the guest's mean stiffness is 16% higher in r²SCAN, 15% higher in HSE06 and 19% higher in PBEsol. In r²SCAN the changes of mass and of the bonds scatter about equally; in HSE06 and PBEsol the change of mass alone scatters more than that of the bonds. The lowest resonance is at 3.4 THz in r²SCAN, 3.8 THz in HSE06 and 3.8 THz in PBEsol.", "structure": {"host": {"cell_in_Å": {"r²SCAN": {"a": 3.561}, "HSE06": {"a": 3.543}, "PBEsol": {"a": 3.555}}, "sites_in_r²SCAN": [["C", "8a", 0.125, 0.125, 0.125]], "origin_choice": 2, "starting_structure": "a measured one from the Crystallography Open Database"}, "the_guest's_place_in_r²SCAN_as_fractions_of_the_cell": [0.055, 0.196, 0.054], "nearby_atoms_in_r²SCAN_in_Å_from_the_guest_with_x_along_a_and_y_in_the_plane_of_a_and_b": [["Hf", 0.0, 0.0, 0.0], ["C", 1.46, 0.84, -0.84], ["C", -0.84, 0.84, 1.46], ["C", -0.84, -1.46, -0.84], ["C", 1.2, -1.2, 1.21], ["C", 0.32, 1.58, -1.58], ["C", -1.58, -0.32, -1.58], ["C", -1.58, 1.58, 0.33], ["C", -0.62, 2.43, -0.62], ["C", -0.62, 0.62, -2.43], ["C", -2.43, 0.62, -0.62], ["C", 0.23, 1.59, 2.12], ["C", 0.23, -2.12, -1.59], ["C", -1.59, -2.12, 0.23], ["C", -1.59, -0.23, 2.12], ["C", 2.12, 1.59, 0.23], ["C", 2.12, -0.23, -1.59]]}, "notes": {"on all the methods": ["These values are for this defect alone, spread at random, with no clusters or precipitates. The higher concentrations may be far more than the crystal can dissolve.", "Spin–orbit coupling is left out.", "In r²SCAN, the added resistivity at 1e20 per cm³ changes by 1.2% without the finest mesh of wavevectors, by relaxation times, and by 0.45% if the second neighbours' own force constants come from the strain alone.", "In the small supercell, one k-point leaves a force of up to 0.45 eV/Å in r²SCAN on the structure that was relaxed with several. So the defect feels its periodic images strongly there, and the other methods' differences from r²SCAN are less sure.", "The pure crystal's own force constants and scattering rates were calculated once beforehand, in 65 core-hours, which the runs below leave out."]}, "run_times": ["r²SCAN relaxation in VASP (64 atoms): 175 s on 32 vCPUs (AMD EPYC).", "r²SCAN relaxation in VASP, 2 runs (64 to 216 atoms): 30 to 636 s each on 16 vCPUs (AMD EPYC, Intel Xeon).", "r²SCAN force constants in VASP, 4 runs (64 to 216 atoms): 479 to 1,813 s each on 16 vCPUs (AMD EPYC).", "the change in the force constants, and the supercell's stability, 4 runs: 2 s each on 4 vCPUs (AMD EPYC, Intel Xeon).", "the T-matrix, and the Boltzmann equation in phono3py, 3 runs: 378 to 421 s each on 16 vCPUs (AMD EPYC, Intel Xeon).", "the scattering's phase shifts, for any resonances, 3 runs: 90 to 112 s each on 16 vCPUs (AMD EPYC).", "HSE06 relaxation in VASP (64 atoms): 370 s on 16 vCPUs (Intel Xeon).", "HSE06 force constants in VASP (64 atoms): 1,095 s on 16 vCPUs (Intel Xeon).", "PBEsol relaxation in VASP (64 atoms): 114 s on 16 vCPUs (Intel Xeon).", "PBEsol force constants in VASP (64 atoms): 194 s on 16 vCPUs (AMD EPYC)."]}